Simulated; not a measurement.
{"formula": "Ag2CuAsSe4", "space_group": "I-4", "property": "electronic permittivity and Born charges", "method": {"name": "HSE06 perturbation theory, with the ions held, on the structure from r²SCAN+rVV10", "program": "dft", "known_error": "In our tests of HSE06 on 19 crystals without moments, the electronic permittivity was typically 2% from the measured one, and at worst 35% too low."}, "notes": ["HSE06, or a U, can also open a gap in a crystal that is really a metal, and an insulator's response then doesn't apply to it.", "The structure's stability wasn't tested in HSE06.", "The remaining notes are on the crystal's structure and ground state.", "r²SCAN+rVV10 puts Cu's and Ag's filled d levels too high, so such a compound's gap is typically 0.6 to 1.1 eV too narrow, and can close."], "caution": "Some of these results are doubtful; see the notes after them.", "structure": {"cell": {"a": 5.946, "c": 10.825}, "sites": [["Ag", "2a", 0, 0, 0], ["Ag", "2c", 0, 0.5, 0.25], ["Cu", "2b", 0, 0, 0.5], ["As", "2d", 0, 0.5, 0.75], ["Se", "8g", 0.214, 0.2524, 0.622]], "relaxed_in": "r²SCAN+rVV10", "starting_structure": "a calculated one from the Alexandria database"}, "values": {"electronic_permittivity": null, "refractive_index": null, "principal_refractive_indices": null, "birefringence": null, "reflectance_below_the_gap": null, "electronic_polarisability_Å3_per_formula_unit": null, "electronic_permittivity_tensor": null, "born_charges_e": null}, "ground_state": {"method": "r²SCAN+rVV10", "program": "dft", "energy_above_hull_meV_per_atom": 35, "magnetic_order": "none"}, "notes_on_the_results": {"notes": ["The numbers that follow are only as calculated, and are too unsure to count as results. The response to a field didn't converge with the k-points of our usual mesh, and no finer one was run. The DFT code puts the error of ε∞ at 5.3.", "Electronic permittivity ε∞, with the ions held: 10.52 in the plane of a and b and 11.66 along c, with a mean of 10.90. Well below the gap and above the vibrations, the mean gives a refractive index of 3.302, and the birefringence is 0.171, with the higher index for a field along c.", "Born charges in e, as means over directions: Ag1 +1.19, Ag2 +1.26 (principal values +0.95, +1.42 and +1.42), Cu +0.88, As +2.14, Se −1.37 (principal values −1.84, −1.27 and −0.99).", "The crystal has no gap in r²SCAN+rVV10, and a separate run found one of 0.41 eV in HSE06.", "Where the gap without exact exchange is narrow or closed, as it is here, HSE06's electronic permittivity can be far off."]}, "run_times": {"this_property": ["HSE06 single point (8 atoms, 4×4×4 k-mesh): 35 s on 16 vCPUs (AMD EPYC).", "HSE06 DFPT permittivity and Born charges with their ground state (8 atoms, 4×4×4 k-mesh, 8×8×8 k-mesh for the field's response in a reduced basis, 3×3×3 k-mesh for the exact exchange in that response): 14 min on 32 vCPUs (AMD EPYC).", "Together these used 7.9 vCPU-hours."]}}